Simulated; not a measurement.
{"formula": "HoCo2Si2", "space_group": "I4/mmm", "property": "barrier to an atom's migration", "of": {"atom": "Co", "mechanism": "interstitial", "path": "the easiest that leads in all three directions"}, "method": {"name": "r²SCAN in a supercell, on paths from nudged elastic bands in the learned potential PET-OMat", "program": "Our DFT code, with UPET 0.3.1 and ASE 3.30 for the paths", "known_error": ""}, "notes": ["The barrier is the least energy, above the lowest form of one isolated interstitial, at which the hops that were found join into one network in three directions. The energy to make the interstitial, its binding to other defects, and zero-point motion are left out.", "The supercell has 45 atoms and repeats every 9.5 Å, with the crystal's lattice held. The interstitial is neutral, since the crystal is a metal.", "The potential's own figures, the hops' lengths and the size corrections come from structures that the learned potential PET-OMat relaxed and DFT didn't. The potential was trained on PBE.", "Each energy has its own size correction, for the strain between the defect and its periodic copies, which the potential finds in a cell of 270 atoms.", "Within one search, any second potential only recalculates the energies, with no atom moved, and its figures aren't given here.", "The search follows a limited number of forms and hops, and can miss a lower path.", "Fixed settings of the search for hops, unless a run says otherwise: BFGS relaxes the defect's forms to 0.015 eV/Å or for 150 steps, whichever comes first. Each hop is first relaxed halfway along, in up to 5 of the roomiest ways past the atoms in between. Only hops that may bear on a barrier, and a few more, get a band, by one of those ways. Another way gets one only if its middle lies below that band's top, so a lower way can be missed. A band starts with 5 to 9 images between its ends, and has springs of 1 eV/Å² and the improved tangent. FIRE moves it to 0.3 eV/Å or for 25 steps, and then, with its top image climbing and looser limits for the others, to 0.04 eV/Å or for 80 steps. A band that passes a resting place is split there. A top image that hasn't settled is then moved on its own, by BFGS. A hop is given up if its ends relax to other places, if over 0.12 eV/Å is left on its top image, or if an atom jumps over 2.2 Å between images. In a larger cell BFGS relaxes each form and saddle to 0.01 eV/Å or for 110 steps, with a saddle kept from moving along its unstable mode, or along its band if none is found. It counts as lost there if its fastest atom's distance to one of its 4 nearest neighbours changes by over 0.3 Å. Any band still running 120 minutes into the search is stopped, and so is any relaxation at 180 minutes.", "Fixed settings of the denser bands in PET-OMat: up to 12 hops that still have no saddle, and may decide the easiest path or the barrier that was asked for, get such bands from two starts, and keep the lower. Those have 7 to 35 images between their ends, whatever number the run has set, and springs of 5 eV/Å². FIRE moves them whole for up to 250 steps, and only then do their top images climb, by BFGS. They are given up 220 minutes into the search, and in this potential the search's other two limits on time are 180 minutes longer than usual.", "Fixed settings of DFT's correction of a hop: it takes up to 10 quasi-Newton steps, which start from the potential's force constants and move no atom over 0.2 Å. They end once the next is predicted to change the energy by under 0.02 eV, or 0.06 after the last that is allowed, and that change is added. A saddle whose first forces reach 0.15 eV/Å (rms) is also tested by a step off it, if any step is left.", "The remaining notes are on the crystal's structure and ground state.", "Ho is calculated as trivalent, with its 4f electrons held in the core, so their moment and levels are left out. Its PAW file is pslibrary's, regenerated with an added f projector that was set by agreement with VASP."], "structure": {"cell": {"a": 3.836, "c": 9.68}, "sites": [["Ho", "2a", 0, 0, 0], ["Co", "4d", 0, 0.5, 0.25], ["Si", "4e", 0, 0, 0.3713]], "relaxed_in": "r²SCAN", "starting_structure": "a calculated one from the Materials Project"}, "values": {"barrier_in_all_three_directions_eV": 2.72, "hops_calculated_in_DFT": [{"between": "two like interstitial sites", "atoms_move_by_Å": [3.63, 2.42], "saddle_above_the_lowest_form_eV": 2.72}, {"between": "two like interstitial sites", "atoms_move_by_Å": [2.42, 2.42], "saddle_above_the_lowest_form_eV": 2.99}], "neighbours_of_the_atom_that_moves_farthest": {"at_the_limiting_saddle": "1 Co at 1.98 Å and 3 Si at 2.09 to 2.37 Å", "nearest_other_atom_there": "Co at 2.34 Å", "nearest_Co_when_it_is_on_its_lattice_site": "4 at 2.71 Å"}, "size_correction_in_the_barrier_eV": -0.07, "by_the_learned_potential_alone": {"barrier_in_all_three_directions_eV": null, "energies_along_the_limiting_hop_without_size_correction_eV": [0.0, 0.69, 2.11, 2.39, 2.15, 1.53, 1.28, 1.57, 2.05, 0.88, 0.0], "limiting_hop_bows_by_Å": 1.3}}, "ground_state": {"method": "r²SCAN", "program": "our DFT code", "energy_above_hull_meV_per_atom": 0, "magnetic_order_without_4f_moments": "none"}, "notes_on_the_results": {"notes": ["As the potential relaxes it, without DFT, the interstitial is at (0.00, 0.50, 0.00), with 2 Ho at 2.27 Å, 4 Si at 2.28 Å and 2 Co at 2.49 Å.", "In the potential, and before any correction for the cell's size, the limiting hop has a resting place on the way, 1.11 eV below the saddle.", "On the potential's interstitial and saddle, r²SCAN found forces of 0.12 eV/Å (rms). Relaxing them in r²SCAN moved atoms by up to 0.06 Å. That took 1 step for the interstitial and 1 step for the saddle.", "Of 5 candidate hops, the potential has a finished band for 4. The search dropped 1 of the 5 beforehand, for lying over about 5 eV halfway or for sliding to another resting place. With no correction for the cell's size, it has the limiting hop's top at 2.39 eV. The lowest hops that this calculation left to the potential are one of 2.71 Å along ⟨110⟩, with its top at 1.42 eV; one of 3.84 Å along a, at 2.05 eV.", "The easiest path, which crosses the crystal in the ab plane, takes 1.66 eV without a size correction, by a calculation that rests partly on structures which only the potential relaxed.", "The potential's own barrier has no value, since the top of a hop that may decide the barrier changes from 1.42 to 1.16 eV between supercells of 45 and 270 atoms. Taken as they stand, its energies give 2.31 eV."]}, "run_times": {"this_property": ["The learned potential PET-OMat, relaxations and nudged elastic bands for an interstitial's hops, then single points of the smaller cell in MACE-MPA-0 (46 atoms, at least 4 paths, minima and saddles relaxed again with 271 atoms): 13 min on 16 vCPUs (AMD EPYC).", "The learned potential PET-OMat, finite-difference Hessian to precondition DFT's steps, 3 runs (46 atoms): 19 to 31 s each on 4 vCPUs (AMD EPYC), summing to 80 s.", "Our DFT code, r²SCAN single point, 6 runs (46 atoms, 96 k-points): 24 to 79 s each on 16 vCPUs, summing to 4.6 min.", "Together these used 4.8 vCPU-hours."]}}